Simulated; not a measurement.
{"formula": "TlMgUBr6", "space_group": "P-31c", "property": "electric field gradients and quadrupole couplings", "method": {"name": "r²SCAN+U (U = 1 eV on uranium)", "program": "dft", "known_error": "In our tests on 74 crystals, none a known magnet or with a U, 83 quadrupole couplings lay typically 10% from the measured ones, but small ones can be far off, and in four salts with nearly degenerate d orbitals Fe's Mössbauer splittings were mostly 1.6 to 3 times too large."}, "notes": ["The gradients are for atoms at rest. Vzz is the tensor's principal value of largest size. A coupling is the size of eQVzz/h, for the isotope's tabulated quadrupole moment Q (Stone, IAEA, INDC(NDS)-0833, 2021).", "Spin–orbit coupling is left out, which can move the gradients at and beside Tl and U. In our tests it moved some heavy elements' by next to nothing, and Bi's in Bi₂Se₃ by over half.", "We haven't compared a gradient at Tl with measurement, so the known error doesn't cover it.", "The gradients are those of the magnetic state, whose order, uneven filling of the orbitals or slight distortion can give a site a gradient or an asymmetry that the structure's symmetry forbids. Where it makes a site's atoms differ, the largest is given. An NQR line leaves out the hyperfine field of that order, which would split it.", "The remaining notes are on the crystal's structure and ground state.", "The ground state's moments on uranium are the spins alone, without the orbital moments that spin–orbit coupling brings. The real moments on uranium, and their order, may be quite different, or they may vanish.", "In our tests on UO₂, CeO₂ and CeF₃, the gap in r²SCAN+U was about 1 to 3 eV too narrow (against the measured gaps in Chen and Kaltsoyannis, J. Phys. Chem. C 126, 11426, 2022; Lukens et al., Chemical Science, 2023; and Itoh et al., Journal of Luminescence, 2009).", "With spin–orbit coupling a gap in r²SCAN+U is usually too narrow, so it needn't be nearer the real one than the gap without.", "r²SCAN+U can choose the wrong magnetic order, or give one to a crystal that really has none."], "caution": "The crystal's structure or ground state is in some doubt; see the notes after the results.", "structure": {"cell": {"a": 7.302, "c": 14.208}, "sites": [["Tl", "2b", 0, 0, 0], ["Mg", "2c", "1/3", "2/3", 0.25], ["U", "2d", "2/3", "1/3", 0.25], ["Br", "12i", 0.0241, 0.3803, 0.1379]], "relaxed_in": "r²SCAN+U (U = 1 eV on uranium)", "starting_structure": "a calculated one from the Alexandria database"}, "values": {"sites": {"Tl": {"Vzz_1e21_V_per_m2": -1.74, "asymmetry": 0.0}, "Mg": {"Vzz_1e21_V_per_m2": -0.122, "asymmetry": 0.0, "isotope": "25Mg", "quadrupole_coupling_size_MHz": 0.586, "highest_NQR_line_MHz": 0.176}, "U": {"Vzz_1e21_V_per_m2": null}, "Br": {"Vzz_1e21_V_per_m2": -10.8, "asymmetry": 0.41, "Vzz_axis": "at 87° to its shortest bond (to Mg)", "isotope": "79Br", "quadrupole_coupling_size_MHz": 80.8, "highest_NQR_line_MHz": 41.5}}}, "ground_state": {"method": "r²SCAN+U", "program": "dft", "energy_above_hull_meV_per_atom": 43, "magnetic_order": "ferromagnetic", "kind_of_order_is_decided_in_this_method": false}, "notes_on_the_results": {"notes": ["In 10²¹ V/m², Vzz comes out as +6.74 (asymmetry 0.00) at U. That isn't given as a value, since the f shell may be partly filled, and this calculation can't be relied on for which of its orbitals are filled.", "By Löwdin's projections, Br's p orbital along the axis of Vzz holds 1.89 electrons, and the two across it 1.80 each on average. These counts move charge from anions to cations, so they compare only between sites with like neighbours, and to about 0.03 electron. In our tests an imbalance of under 0.2 electron followed the gradient poorly.", "The remaining notes are on the crystal's structure and ground state.", "The magnetic order is undecided, since the lowest states are too close to rank with confidence. The spins lie 7.3 Å or more apart and hardly couple, so they would be paramagnetic at all but the lowest temperatures.", "The gap depends on the order: in r²SCAN+U and on the same k-points, another state, with opposed spins and no net moment, has a gap that is 0.09 eV wider.", "The electrons with a U may settle in several states, and this is the lowest that a search found in this cell."]}, "run_times": {"this_property": ["r²SCAN+U single point with electric field gradients (18 atoms, 75 k-points, spin-polarised): 39 s on 16 vCPUs (Intel Xeon).", "r²SCAN+U single point (18 atoms, 75 k-points, spin-polarised): 42 s on 16 vCPUs (Intel Xeon).", "Together these used 22 vCPU-minutes."]}}